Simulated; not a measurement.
{"formula": "Tl3AlS3", "space_group": "P2_1/c", "property": "orbital make-up of the electronic states", "method": {"name": "r²SCAN+rVV10, with Löwdin's projections of the states", "program": "our DFT code", "known_error": "In our tests on 61 crystals, our DFT code and VASP agreed within 0.05 eV on a centre and 1 point on a share nine times in ten, but another choice of orbitals often changes a share by 10 to 60% of itself, and typically moves a centre by 0.1 eV, or by 0.3 for an early metal's d and 0.7 for a metal's p."}, "notes": ["Our DFT code projects the states on free atoms' orbitals, made orthogonal by Löwdin's method, and our own script averages over energy, so counts and shares are approximate.", "A shell's centre is the mean energy of the middle 80% of its filled states, over all its element's atoms, and its marks are the means around their 10% and 90% points. Its count includes its share of the bonds, so a formally empty shell has one too.", "Energies are from the valence-band top, and states are counted down to −17 eV. A shell may have gaps between its marks, so its centre is a mean and needn't be a level. Weight in a distant band can pull a mark far out, and the centre too.", "The shares of the highest filled and the lowest empty state are means over any states that are degenerate with them. Those within 0.3 eV can differ, since a flatter band nearby can outweigh that state.", "The rest of the states lies in shells that aren't named, such as most elements' outer s, or in no orbital, as between the atoms.", "These states are calculated without spin–orbit coupling, which would split Tl 6p.", "The remaining notes are on the crystal's structure and ground state.", "The gap in r²SCAN+rVV10 is typically 20 to 30% too narrow, by our tests.", "With spin–orbit coupling a gap in r²SCAN+rVV10 is usually too narrow, so it needn't be nearer the real one than the gap without."], "structure": {"cell": {"a": 7.471, "b": 12.855, "c": 9.724, "beta": 126.97}, "sites": [["Tl", "4e", 0.0748, 0.1688, 0.4232], ["Tl", "4e", 0.3926, 0.5916, 0.129], ["Tl", "4e", 0.4272, 0.6476, 0.5227], ["Al", "4e", 0.0771, 0.5514, 0.6642], ["S", "4e", 0.0991, 0.1186, 0.1046], ["S", "4e", 0.1148, 0.0586, 0.7299], ["S", "4e", 0.4249, 0.6186, 0.8333]], "relaxed_in": "r²SCAN+rVV10", "starting_structure": "a calculated one from the Alexandria database"}, "values": {"filled_shells": {"Tl 6s": {"electrons_per_atom": 1.8, "centre_eV": -4.26, "lower_mark_eV": -6.1, "upper_mark_eV": -0.8}, "Tl 6p": {"electrons_per_atom": 1.0, "centre_eV": null, "lower_mark_eV": null, "upper_mark_eV": -0.9}, "Al 3p": {"electrons_per_atom": 1.7, "centre_eV": null, "lower_mark_eV": null, "upper_mark_eV": -1.9}, "S 3p": {"electrons_per_atom": 4.7, "centre_eV": -2.13, "lower_mark_eV": -5.1, "upper_mark_eV": -0.6}}, "shares_within_0.3_eV_of_the_valence_band_top_percent": {"S 3p": 66, "Tl 6s": 24, "Tl 6p": 7, "Al 3p": 1, "the rest": 2}, "shares_within_0.3_eV_of_the_conduction_band_bottom_percent": {"Tl 6p": 72, "S 3p": 10, "Tl 6s": 3, "Al 3p": 2, "the rest": 14}, "shares_of_the_highest_filled_state_percent": {"S 3p": 60, "Tl 6s": 33, "Tl 6p": 5, "Al 3p": 1, "the rest": 2}, "shares_of_the_lowest_empty_state_percent": {"Tl 6p": 65, "S 3p": 8, "Al 3p": 3, "Tl 6s": 2, "the rest": 22}}, "ground_state": {"method": "r²SCAN+rVV10", "program": "our DFT code", "energy_above_hull_meV_per_atom": 22, "magnetic_order": "none"}, "notes_on_the_results": {"notes": ["Part of Tl 6p lies far down, among the s bands, which pull its lower mark down to −12.1 eV, and can pull its centre too, which comes out at −3.89 eV, so neither is given as a value.", "Part of Al 3p lies far down, among the s bands, which pull its lower mark down to −12.5 eV, and can pull its centre too, which comes out at −6.61 eV, so neither is given as a value."]}, "run_times": {"this_property": ["Our DFT code, r²SCAN+rVV10 single point with density of states (28 atoms, 48 k-points, 280-point k-mesh for the density of states): 2.2 min on 16 vCPUs (Intel Xeon)."]}}